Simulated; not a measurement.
{"formula": "WMo3Te4Se4", "space_group": "P3m1", "property": "effective masses", "method": {"name": "r²SCAN+rVV10 without spin–orbit coupling or phonons, as the bare bands' conductivity masses, averaged over each edge's carriers at 300 K", "program": "The DFT code and BoltzTraP2 26.3.1"}, "notes": ["A carrier's mass is the harmonic mean over directions.", "The distance to the next band is the least at one k-point, among the states within 0.1 eV of the edge.", "Spin–orbit coupling on its heavy atoms can change the masses markedly.", "Values are capped at 50 mₑ. A heavier mass is only rough, and the interpolation's noise can make it far too light.", "The remaining notes are on the crystal's structure and ground state.", "The ground state's two gaps alone don't show whether spin–orbit coupling has inverted the bands.", "With spin–orbit coupling a gap in r²SCAN+rVV10 is usually too narrow, unless the bands are inverted, so it needn't be nearer the real one than the gap without."], "caution": "Some of these results are doubtful; see the notes after them.", "structure": {"cell": {"a": 3.419, "c": 27.312}, "sites": [["W", "1a", 0, 0, 0], ["Mo", "1a", 0, 0, 0.4857], ["Mo", "1b", "1/3", "2/3", 0.2498], ["Mo", "1b", "1/3", "2/3", 0.7355], ["Te", "1a", 0, 0, 0.6681], ["Te", "1a", 0, 0, 0.8029], ["Te", "1b", "1/3", "2/3", 0.0677], ["Te", "1b", "1/3", "2/3", 0.9323], ["Se", "1a", 0, 0, 0.1904], ["Se", "1a", 0, 0, 0.3091], ["Se", "1b", "1/3", "2/3", 0.4264], ["Se", "1b", "1/3", "2/3", 0.5451]], "relaxed_in": "r²SCAN+rVV10", "starting_structure": "a calculated one from the Alexandria database"}, "values": {"electron_mass_mₑ": 0.71, "electron_masses_by_direction_mₑ": {"in the ab plane": 0.47, "along c": "over 50"}, "electron_density_of_states_mass_mₑ": 1.9, "effective_density_of_conduction_states_at_300_K_per_cm3": 6.7e+19, "conduction_bottom_at": "K", "distance_to_the_next_conduction_band_eV": 0.0, "hole_mass_mₑ": 0.9, "hole_masses_by_direction_mₑ": {"in the ab plane": 0.6, "along c": "over 50"}, "hole_density_of_states_mass_mₑ": 1.4, "effective_density_of_valence_states_at_300_K_per_cm3": 4.2e+19, "valence_top_at": "K", "distance_to_the_next_valence_band_eV": 0.16}, "ground_state": {"method": "r²SCAN+rVV10", "program": "dft", "energy_above_hull_meV_per_atom": 52, "magnetic_order": "none"}, "notes_on_the_results": {"notes": ["Electrons, whose edge lies at K: 0.47 mₑ in the ab plane and over 100000 along c, with a harmonic mean of 0.71. Their density-of-states mass, with all bands and valleys, is 1.93 mₑ. Two bands meet at the edge.", "Holes, whose edge lies at K: 0.60 mₑ in the ab plane and 960 along c, with a harmonic mean of 0.90. Their density-of-states mass, with all bands and valleys, is 1.42 mₑ. At the edge's own wavevector, the next band lies 0.18 eV lower. Among the states within 0.1 eV of the edge, that vertical distance falls to about 0.16 eV.", "Spin–orbit coupling may invert these bands, which would make these masses false.", "The remaining notes are on the crystal's structure and ground state.", "In r²SCAN+rVV10, a gap as narrow as this crystal's is often half the real one, or less."], "on_the_method": {"known_error": "Spin–orbit coupling takes much of this crystal's gap, so these masses can be far off, which our tests don't cover."}}, "run_times": {"this_property": ["r²SCAN+rVV10 single point with band energies, 5 runs (12 atoms, 144 k-points): from 14 s (bands at 27 k-points) to 76 s (bands at 320 k-points) on 16 vCPUs, summing to 3.2 min.", "r²SCAN+rVV10 single point with band energies (12 atoms, 144 k-points, bands at 1 k-point): 69 s on 4 vCPUs (AMD EPYC).", "BoltzTraP2, band interpolation and Boltzmann transport (12 atoms, 5 bands, 124 irreducible k-points): 4 s on 4 vCPUs (AMD EPYC).", "Together these used 57 vCPU-minutes."]}}